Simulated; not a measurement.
{"formula": "ErFeO3", "space_group": "Pnma", "property": "electric field gradients and quadrupole couplings", "method": {"name": "r²SCAN+U (U = 2.5 eV on Fe)", "program": "our DFT code", "known_error": "In our tests on 74 crystals, none a known magnet or with a U, 83 quadrupole couplings lay typically 10% from the measured ones, but small ones can be far off, and in four salts with nearly degenerate d orbitals Fe's Mössbauer splittings were mostly 1.6 to 3 times too large."}, "notes": ["The gradients are for atoms at rest. Vzz is the tensor's principal value of largest size. A coupling is the size of eQVzz/h, for the isotope's tabulated quadrupole moment Q (Stone, IAEA, INDC(NDS)-0833, 2021). A site's number counts its element's sites in the structure's order.", "The gradients are those of the magnetic state, whose order, uneven filling of the orbitals or slight distortion can give a site a gradient or an asymmetry that the structure's symmetry forbids. Where it makes a site's atoms differ, the largest is given. An NQR line leaves out the hyperfine field of that order, which would split it.", "Any hyperfine field from the 4f moments of Er is left out.", "The remaining notes are on the crystal's structure and ground state.", "Er is calculated as trivalent, with its 4f electrons held in the core, so their moment and levels are left out. Its PAW file is pslibrary's, regenerated with an added f projector that was set by agreement with VASP.", "In our tests on oxides, the gap in r²SCAN with a U missed measured ones by 0.5 eV on average, and was about as often too wide as too narrow.", "r²SCAN+U can choose the wrong magnetic order, or give one to a crystal that really has none."], "caution": "Some of these results are doubtful; see the notes after them.", "structure": {"cell": {"a": 5.575, "b": 7.587, "c": 5.23}, "sites": [["Er", "4c", 0.0716, 0.25, 0.4789], ["Fe", "4a", 0, 0, 0], ["O", "4c", 0.4555, 0.25, 0.6194], ["O", "8d", 0.1941, 0.561, 0.6907]], "relaxed_in": "r²SCAN+U (U = 2.5 eV on Fe)", "starting_structure": "a measured one from the Crystallography Open Database"}, "values": {"sites": {"Er": {"Vzz_1e21_V_per_m2": null}, "Fe": {"Vzz_1e21_V_per_m2": 1.46, "asymmetry": 0.97}, "O1": {"Vzz_1e21_V_per_m2": 4.24, "asymmetry": 0.29, "Vzz_axis": "along b", "isotope": "17O", "quadrupole_coupling_size_MHz": 2.62, "highest_NQR_line_MHz": 0.774}, "O2": {"Vzz_1e21_V_per_m2": 4.05, "asymmetry": 0.63, "Vzz_axis": "at 21° to its shortest bond (to Fe)", "isotope": "17O", "quadrupole_coupling_size_MHz": 2.5, "highest_NQR_line_MHz": 0.704}}}, "ground_state": {"method": "r²SCAN+U", "program": "our DFT code", "energy_above_hull_meV_per_atom": 0, "magnetic_order_without_4f_moments": "antiferromagnetic"}, "notes_on_the_results": {"notes": ["In 10²¹ V/m², Vzz comes out as −18.0 (asymmetry 0.59) at Er. That isn't given as a value, since the 4f electrons are frozen as a round shell, which leaves out their own gradient.", "By Löwdin's projections, O1's p orbital along the axis of Vzz holds 1.66 electrons, and the two across it 1.72 each on average; O2's p orbital along the axis of Vzz holds 1.67 electrons, and the two across it 1.72 each on average. These counts move charge from anions to cations, so they compare only between sites with like neighbours, and to about 0.03 electron. In our tests an imbalance of under 0.2 electron followed the gradient poorly.", "Where the asymmetry is near 1, Vzz's sign and axis say little."]}, "run_times": {"this_property": ["Our DFT code, r²SCAN+U single point with electric field gradients (20 atoms, 200 k-points, spin-polarised): 26 s on 16 vCPUs (AMD EPYC).", "Our DFT code, r²SCAN+U single point (20 atoms, 200 k-points, spin-polarised): 25 s on 16 vCPUs (AMD EPYC).", "Together these used 14 vCPU-minutes."]}}